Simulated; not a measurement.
{"formula": "Ca2YGa6", "space_group": "P6/mmm", "property": "Bader charges", "method": {"name": "r²SCAN, with Bader's analysis of the density", "program": "our DFT code", "known_error": "In our tests on over 100 crystals, our DFT code's and VASP's mean charges of an element differed by 0.01 e in the median, and by about 0.3 e at most, in perchlorates, where our DFT code's match a calculation with all the electrons."}, "notes": ["A Bader charge is not an oxidation state: in a salt it's usually smaller, and in an alloy it also counts how the atoms share the space.", "Our own script averages the atoms' charges, and gives any maximum of the density on a bond between two like atoms of a non-metal or metalloid to those atoms.", "Electrons between the atoms, as in an electride, count as an atom's unless the density has a maximum there."], "structure": {"cell": {"a": 7.297, "c": 4.311}, "sites": [["Ca", "2c", "1/3", "2/3", 0], ["Y", "1a", 0, 0, 0], ["Ga", "6k", 0.3314, 0, 0.5]], "relaxed_in": "r²SCAN", "starting_structure": "a calculated one from the Alexandria database"}, "values": {"mean_charges_e": {"Ca": 1.4, "Y": 1.67, "Ga": -0.75}, "mean_basin_volumes_Å3": {"Ca": 14.7, "Y": 17.8, "Ga": 25.3}}, "ground_state": {"method": "r²SCAN", "program": "our DFT code", "energy_above_hull_meV_per_atom": 23, "magnetic_order": "none"}, "run_times": {"this_property": ["Our DFT code, r²SCAN single point with Bader charges (9 atoms, 588 k-points): 22 s on 4 vCPUs (AMD EPYC)."]}}